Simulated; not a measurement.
{"material": "amorphous SiO₂/largely crystalline HfO₂ with an oxide layer of 75% Be and 25% Li", "family": "dipole layers between amorphous silica and largely crystalline hafnia", "design": {"dopant": "Li", "codopant": "Be", "share": 75}, "added_cations_1e14_per_cm2": {"Be": 5.44, "Li": 1.81}, "method": "Learned potentials made this structure. NEP89 quenched the two films, and PET-MAD relaxed them, and then, with every mass set to 25 u, melted the middle of the stack at 5000 K, held it at 3200 K for 4.5 ps, cooled it to 1400 K in 9 ps and then to 100 K, and relaxed it. r²SCAN at 500 eV (PAW, Γ point, dipole correction) then relaxed it for up to 12 steps, towards 0.12 eV/Å. Atoms tagged 0 stayed where the potentials put them, and those tagged 2 moved as one body. The undoped stacks' and crystalline oxides' values were calculated beforehand in the DFT code, with the same PAW files. A threshold shift is the vacuum step of a blank, which is the same stack with a layer of HfO₂, less this stack's.", "check_against_measurements": "This method missed its check: for six elements, differences between mean shifts were 0.32 V off, where 0.25 was allowed and predicting no change gives 0.44. That supports a large change's direction, and not its size. The other quantities are unchecked. No measured shift was compared for Be. No measured shift was compared for Li.", "limits": "There is no silicon channel, gate metal or fixed charge, and the layer was put at the interface by hand. The potentials have no explicit long-range electrostatics. PET-MAD's energies favour large dipoles more than r²SCAN's do, so it probably exaggerates differences between layers. The slab's free faces can set its gap. The melt's height is fixed by an assumed volume for each oxide, which the added thickness mostly repeats.", "note": "This is one small glass. Its step scatters from glass to glass by 0.6 to 1.2 V, depending on the layer, so only the mean of many is a prediction. A state's shares are as the DFT code divides it among the atoms, and another division would give other shares.", "zero_of_the_shifts": "The blank only adds HfO₂ to HfO₂, which should shift nothing, yet its vacuum step lies 0.26 ± 0.05 V from that of the stack with no layer, for an unknown cause. So the zero of these shifts is unsure by about that much, and those from the blank were mostly more negative than the measured ones. This layer's mean shift is negative from the blank and positive from the stack with no layer, so the calculation doesn't show which way it moves a threshold.", "threshold_shift_of_all_cells_V": {"mean": -0.21, "standard_error": 0.079, "cells": 128, "mean_from_the_stack_with_no_layer": 0.055}, "r2SCAN": {"vacuum_step_hafnia_less_silica_eV": -0.048, "slab_gap_eV": 3.916, "highest_filled_state_shares": {"Si": 0.0, "O": 0.95, "Hf": 0.05, "Be": 0.0, "Li": 0.0}, "lowest_empty_state_shares": {"Si": 0.0, "O": 0.38, "Hf": 0.6, "Be": 0.01, "Li": 0.01}, "threshold_shift_V": -1.192, "largest_force_left_eV_per_angstrom": 0.749, "dopants": {"Be": {"effective_coordination_number": 2.95, "oxygen_bond_angstrom": 1.559, "share_of_its_oxygens_on_Si": 0.71, "share_of_its_oxygens_on_Hf": 0.53}, "Li": {"effective_coordination_number": 3.61, "oxygen_bond_angstrom": 2.085, "share_of_its_oxygens_on_Si": 0.62, "share_of_its_oxygens_on_Hf": 0.5}}, "Si_O_Si_bridges": 38, "oxygens_on_one_Si": 20, "O_O_bonds": 0}, "structure_from_the_learned_potentials": {"cell_angstrom": [10.5, 10.5, 28.0], "elements": "Si Si O O O O Si Si O Si Si Si O O Si O O O O O Si Si Si O Si Si O O Si Si O Si O O O O O Si Si O O O O O O O O O O O Si O Si O O O Si O O O Si O O O O O O O O Si Si O O O O O Hf Hf Hf O O O Hf O O O O O Hf O Hf O Hf O O O O Hf O O Hf O Hf Hf Hf O O Hf Hf O Hf O O O O O Hf O O O O O Hf Hf Hf O Hf O Hf O O O O O O Hf O O O O O Hf O Hf Be Be O O O O Li Be Li Be Be Be O O O", "tags": "111011101000100000101010100111110001000011100110010010100101111001100101112111111212122221212121122212221112112222121112212121122211112222221121111111111111111", "positions_angstrom": [[3.246, 8.89, 17.087], [8.242, 0.943, 9.374], [1.655, 5.62, 9.673], [2.651, 1.291, 7.411], [0.775, 8.218, 14.307], [8.456, 9.716, 12.274], [6.004, 0.252, 13.257], [8.625, 1.405, 6.302], [6.846, 7.583, 12.763], [2.862, 2.906, 7.342], [1.826, 6.92, 8.695], [10.411, 3.842, 6.252], [3.887, 8.044, 10.627], [6.499, 3.457, 7.575], [7.624, 4.631, 7.619], [4.256, 3.054, 6.42], [7.015, 5.874, 6.795], [8.949, 10.359, 5.879], [5.965, 9.832, 11.906], [7.37, 8.236, 5.754], [9.615, 0.277, 11.824], [3.783, 0.12, 7.449], [2.513, 4.293, 10.204], [3.461, 9.398, 6.418], [7.198, 8.792, 11.77], [7.291, 8.768, 8.96], [8.755, 1.414, 7.945], [3.544, 4.837, 11.296], [2.361, 7.907, 14.556], [7.835, 3.884, 10.514], [10.407, 6.841, 16.456], [3.704, 1.816, 13.596], [2.096, 7.242, 5.548], [6.136, 8.044, 8.07], [7.091, 1.838, 5.816], [4.701, 4.824, 13.974], [9.135, 4.276, 7.165], [0.604, 6.722, 6.036], [6.324, 7.329, 6.606], [3.176, 3.6, 8.8], [6.757, 1.642, 13.042], [9.673, 1.894, 12.016], [7.751, 2.32, 10.052], [7.843, 4.937, 9.183], [9.776, 2.42, 5.67], [7.508, 8.064, 10.368], [1.614, 8.342, 9.433], [1.421, 3.504, 6.835], [3.222, 7.095, 7.871], [9.377, 4.248, 11.053], [3.409, 7.758, 6.393], [8.639, 8.682, 8.001], [4.566, 4.052, 15.365], [4.869, 7.239, 5.884], [2.395, 10.263, 11.13], [10.0, 7.893, 5.771], [8.78, 8.806, 6.352], [0.338, 10.337, 12.795], [7.026, 10.352, 9.208], [6.68, 4.017, 11.59], [10.468, 3.306, 11.907], [3.562, 4.583, 16.514], [1.304, 3.394, 10.932], [5.224, 0.85, 7.224], [3.758, 9.966, 8.91], [0.2, 3.696, 13.465], [4.491, 2.761, 12.5], [0.204, 5.249, 5.415], [0.657, 6.54, 7.653], [2.912, 9.207, 10.069], [5.748, 2.313, 6.703], [9.462, 0.222, 10.19], [4.019, 2.416, 18.169], [6.44, 2.538, 18.901], [7.907, 2.482, 22.579], [9.076, 1.11, 15.048], [4.644, 4.333, 18.417], [10.31, 3.983, 18.535], [2.021, 5.835, 17.084], [4.468, 0.403, 13.697], [6.806, 6.927, 16.218], [2.657, 5.986, 22.573], [10.454, 7.941, 18.299], [10.348, 2.484, 22.522], [8.569, 3.854, 15.662], [7.909, 5.98, 22.574], [2.65, 9.485, 22.577], [10.302, 7.737, 20.566], [9.053, 7.733, 22.152], [9.051, 8.876, 14.995], [6.466, 9.481, 21.052], [1.159, 2.49, 18.922], [9.054, 0.73, 22.154], [8.458, 4.582, 18.083], [7.579, 4.228, 20.763], [3.178, 5.537, 18.703], [2.49, 6.511, 15.286], [3.8, 0.732, 22.152], [5.052, 0.731, 20.568], [7.582, 0.729, 20.766], [10.255, 2.916, 15.241], [5.053, 7.73, 20.565], [3.8, 7.734, 22.149], [3.803, 4.233, 22.154], [0.304, 0.791, 18.192], [0.915, 9.586, 19.058], [6.3, 9.571, 18.895], [1.217, 5.986, 21.046], [6.31, 7.676, 18.157], [8.818, 6.488, 14.57], [6.467, 5.98, 21.051], [7.58, 7.733, 20.764], [5.052, 4.232, 20.569], [10.304, 0.732, 20.566], [10.226, 9.679, 17.006], [10.349, 5.985, 22.519], [7.377, 7.94, 14.596], [2.18, 1.497, 13.275], [6.741, 1.062, 16.671], [2.33, 7.737, 20.758], [2.332, 0.736, 20.761], [3.517, 10.365, 17.721], [6.466, 2.478, 21.052], [7.487, 2.872, 17.202], [1.214, 9.486, 21.047], [9.305, 2.128, 17.866], [5.222, 0.824, 18.386], [10.344, 9.486, 22.522], [1.217, 2.485, 21.049], [2.655, 2.485, 22.578], [5.865, 3.931, 16.414], [3.894, 2.552, 15.058], [6.094, 5.854, 18.874], [4.637, 8.078, 17.141], [5.091, 9.481, 22.52], [9.054, 4.23, 22.15], [5.097, 2.481, 22.526], [5.099, 5.985, 22.525], [7.902, 9.482, 22.585], [2.331, 4.235, 20.763], [0.578, 5.925, 18.777], [8.574, 5.913, 16.529], [10.303, 4.231, 20.564], [0.09, 10.149, 15.077], [6.094, 2.808, 12.337], [10.041, 7.469, 14.956], [3.292, 7.948, 13.283], [2.066, 7.879, 17.64], [0.938, 1.336, 16.178], [2.703, 9.207, 15.544], [2.875, 1.9, 16.709], [7.584, 0.556, 15.415], [10.06, 5.29, 9.489], [4.26, 4.343, 12.551], [1.776, 0.337, 12.345], [3.805, 7.652, 11.998], [0.647, 4.179, 16.65], [6.761, 9.988, 14.523], [8.459, 7.474, 18.04]]}, "structure_after_r2SCAN": {"cell_angstrom": [10.5, 10.5, 28.0], "elements": "Si Si O O O O Si Si O Si Si Si O O Si O O O O O Si Si Si O Si Si O O Si Si O Si O O O O O Si Si O O O O O O O O O O O Si O Si O O O Si O O O Si O O O O O O O O Si Si O O O O O Hf Hf Hf O O O Hf O O O O O Hf O Hf O Hf O O O O Hf O O Hf O Hf Hf Hf O O Hf Hf O Hf O O O O O Hf O O O O O Hf Hf Hf O Hf O Hf O O O O O O Hf O O O O O Hf O Hf Be Be O O O O Li Be Li Be Be Be O O O", "tags": "111011101000100000101010100111110001000011100110010010100101111001100101112111111212122221212121122212221112112222121112212121122211112222221121111111111111111", "positions_angstrom": [[3.851, 8.956, 17.253], [8.245, 0.948, 9.371], [1.687, 5.613, 9.671], [2.651, 1.291, 7.411], [1.474, 8.518, 14.331], [8.587, 9.657, 12.207], [6.276, 0.088, 13.295], [8.625, 1.405, 6.302], [7.418, 7.353, 12.816], [2.862, 2.906, 7.342], [1.826, 6.92, 8.695], [10.411, 3.842, 6.252], [4.099, 8.082, 10.658], [6.499, 3.457, 7.575], [7.624, 4.631, 7.619], [4.256, 3.054, 6.42], [7.015, 5.874, 6.795], [8.949, 10.359, 5.879], [6.065, 9.414, 12.107], [7.37, 8.236, 5.754], [9.693, 0.285, 11.771], [3.783, 0.12, 7.449], [2.482, 4.242, 10.199], [3.461, 9.398, 6.418], [7.441, 8.57, 11.796], [7.291, 8.768, 8.96], [8.755, 1.414, 7.945], [3.486, 4.599, 11.359], [3.033, 8.131, 14.679], [7.777, 3.877, 10.524], [11.064, 7.142, 16.446], [3.902, 1.575, 13.838], [2.096, 7.242, 5.548], [6.136, 8.044, 8.07], [7.091, 1.838, 5.816], [4.719, 4.64, 14.008], [9.135, 4.276, 7.165], [0.604, 6.722, 6.036], [6.324, 7.329, 6.606], [3.176, 3.6, 8.8], [6.861, 1.458, 12.729], [9.656, 1.89, 12.017], [7.759, 2.331, 10.016], [7.843, 4.937, 9.183], [9.776, 2.42, 5.67], [7.579, 7.981, 10.314], [1.709, 8.301, 9.532], [1.421, 3.504, 6.835], [3.222, 7.095, 7.871], [9.296, 4.252, 11.128], [3.409, 7.758, 6.393], [8.639, 8.682, 8.001], [4.697, 3.953, 15.442], [4.869, 7.239, 5.884], [2.649, 10.232, 11.217], [10.0, 7.893, 5.771], [8.78, 8.806, 6.352], [0.456, 10.34, 12.643], [7.026, 10.352, 9.208], [6.564, 3.924, 11.547], [10.446, 3.292, 11.871], [3.545, 4.338, 16.519], [1.194, 3.352, 10.79], [5.224, 0.85, 7.224], [3.758, 9.966, 8.91], [0.41, 3.665, 13.377], [4.458, 2.538, 12.616], [0.204, 5.249, 5.415], [0.657, 6.54, 7.653], [3.037, 9.158, 10.112], [5.748, 2.313, 6.703], [9.495, 0.25, 10.146], [4.45, 2.543, 18.382], [6.911, 2.728, 18.917], [8.395, 2.66, 22.599], [9.477, 1.269, 15.024], [5.106, 4.456, 18.497], [10.649, 4.152, 18.581], [2.447, 5.978, 17.089], [4.798, 0.253, 13.85], [7.496, 7.075, 16.198], [3.145, 6.165, 22.592], [11.031, 8.148, 18.312], [10.837, 2.663, 22.542], [8.843, 4.029, 15.599], [8.397, 6.159, 22.594], [3.138, 9.664, 22.596], [10.791, 7.916, 20.585], [9.542, 7.912, 22.171], [9.672, 9.071, 14.906], [6.955, 9.66, 21.071], [1.576, 2.685, 18.868], [9.542, 0.909, 22.174], [8.84, 4.769, 18.043], [8.068, 4.407, 20.782], [3.709, 5.73, 18.624], [3.109, 6.715, 15.398], [4.289, 0.911, 22.172], [5.541, 0.91, 20.587], [8.07, 0.908, 20.785], [10.531, 3.072, 15.241], [5.542, 7.909, 20.585], [4.289, 7.913, 22.168], [4.291, 4.412, 22.173], [0.654, 0.992, 18.203], [1.364, 9.817, 19.077], [6.864, 9.728, 18.909], [1.705, 6.165, 21.065], [6.937, 7.812, 18.168], [9.563, 6.653, 14.555], [6.955, 6.159, 21.07], [8.069, 7.911, 20.783], [5.541, 4.41, 20.588], [10.792, 0.911, 20.586], [10.81, 9.894, 16.952], [10.838, 6.164, 22.539], [8.054, 8.014, 14.559], [2.361, 1.028, 13.695], [7.186, 1.252, 16.618], [2.819, 7.916, 20.777], [2.82, 0.914, 20.78], [4.098, 10.376, 17.979], [6.954, 2.657, 21.072], [7.821, 3.096, 17.16], [1.702, 9.665, 21.066], [9.646, 2.318, 17.872], [5.699, 0.955, 18.451], [10.833, 9.665, 22.541], [1.706, 2.664, 21.068], [3.144, 2.664, 22.597], [6.028, 4.049, 16.464], [4.222, 2.359, 15.231], [6.592, 6.026, 18.909], [5.236, 8.135, 17.206], [5.58, 9.66, 22.539], [9.542, 4.409, 22.169], [5.586, 2.66, 22.545], [5.588, 6.164, 22.545], [8.39, 9.66, 22.604], [2.82, 4.413, 20.782], [1.035, 6.06, 18.785], [9.306, 6.06, 16.514], [10.792, 4.41, 20.583], [0.659, 10.42, 15.043], [6.037, 2.636, 12.239], [10.705, 7.752, 14.951], [3.983, 8.117, 13.43], [2.632, 7.999, 17.791], [1.296, 1.662, 16.223], [3.364, 9.353, 15.734], [3.067, 2.451, 17.08], [8.017, 0.668, 15.407], [10.041, 5.29, 9.613], [4.216, 4.152, 12.624], [1.931, 0.181, 12.418], [4.474, 8.226, 12.087], [0.741, 4.528, 16.618], [7.226, 10.035, 14.531], [9.077, 7.615, 18.039]]}, "run_times": ["melt and quench of 2 cells with the learned potential PET-MAD, 64 runs (159 atoms): 2,230 to 5,603 s each on 4 vCPUs (AMD EPYC, Intel Xeon).", "r²SCAN relaxation, 128 runs (159 atoms): 107 to 1,411 s each on 16 vCPUs (AMD EPYC, Intel Xeon).", "HSE06 single point, 4 runs (159 atoms): 487 to 757 s each on 16 vCPUs (AMD EPYC, Intel Xeon)."]}